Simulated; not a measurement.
{"formula": "Cs2BaMnBr6", "space_group": "Fm-3m", "property": "relaxed structure and formation energy", "method": {"name": "r²SCAN+U+rVV10 (U = 1.7 eV on Mn)", "program": "dft", "known_error": "On oxides and halides with a U in our tests, it missed measured formation enthalpies by 0.03 eV per atom and volumes by 2% on average. Its competing phases and elements may have used any of our builds. Put on one zero, their energies agreed within 0.13 meV per atom in nine of ten, but about one magnetic run in fifty ended in another state."}, "notes": ["A learned potential took the relaxation's first steps, and DFT finished it. No distortion of lower symmetry was looked for, except any that an order of spins or orbitals brings, so the crystal may be unstable against one.", "The hull is built from a list of measured and predicted phases of these elements, in the same method. Most of those were relaxed by a learned potential and then loosely by DFT, which in a few left the potential's cell as it was.", "The energies of the metals with a U, and of O₂, F₂ and Cl₂, each have a shift that is fitted to measured formation enthalpies.", "The formation energy is relative to bcc Cs, bcc Ba, Mn's fitted energy and solid Br₂.", "Our list of phases has no other structure of this formula, so none was compared.", "Its gap is called direct or indirect in the zone of the magnetic cell, which is twice as large as the crystal's primitive cell and folds its bands.", "In our tests on five chlorides and bromides, the gap in r²SCAN with a U was up to 1.5 eV too narrow.", "r²SCAN+U+rVV10 can choose the wrong magnetic order, or give one to a crystal that really has none."], "values": {"formation_energy_eV_per_atom": -1.935, "energy_above_hull_meV_per_atom": 68, "band_gap_eV": 4.44, "gap_is_direct": false, "least_direct_gap_eV": 4.46, "density_g_per_cm3": 4.07, "volume_Å3_per_atom": 38.22, "magnetic_order": "antiferromagnetic", "kind_of_order_is_decided_in_this_method": true, "net_moment_μB_per_formula_unit": 0.0, "dimensions_of_bonding": 3, "is_polar": false, "nearest_neighbours_Å": {"Mn–Br": 2.67, "Ba–Br": 3.09, "Cs–Br": 4.08}, "neighbours": {"Cs": "12 Br at 4.08 Å [CsBr₁₂ cuboctahedron]", "Ba": "6 Br at 3.09 Å [BaBr₆ octahedron]", "Mn": "6 Br at 2.67 Å [MnBr₆ octahedron]", "Br": "1 Mn at 2.67 Å, 1 Ba at 3.09 Å and 4 Cs at 4.08 Å"}, "lowest_mixture_of_other_formulas": [{"formula": "CsMnBr3", "space_group": "P6_3/mmc", "share_of_atoms": 0.5, "formation_energy_eV_per_atom": -1.643, "structure_is_from": "the Materials Project"}, {"formula": "CsBa2Br5", "space_group": "P2_1/c", "share_of_atoms": 0.4, "formation_energy_eV_per_atom": -2.438, "structure_is_from": "the Materials Project"}, {"formula": "CsBr", "space_group": "Pm-3m", "share_of_atoms": 0.1, "formation_energy_eV_per_atom": -2.06, "structure_is_from": "the Materials Project"}], "energy_above_that_mixture_meV_per_atom": 68}, "structure": {"cell": {"a": 11.52}, "sites": [["Cs", "8c", 0.25, 0.25, 0.25], ["Ba", "4a", 0, 0, 0], ["Mn", "4b", 0.5, 0.5, 0.5], ["Br", "24e", 0.2686, 0, 0]], "relaxed_in": "r²SCAN+U+rVV10 (U = 1.7 eV on Mn)", "before_relaxation": {"source": "a calculated one from the Alexandria database", "space_group": "Fm-3m", "cell": {"a": 11.718}, "sites": [["Cs", "8c", 0.25, 0.25, 0.25], ["Ba", "4a", 0, 0, 0], ["Mn", "4b", 0.5, 0.5, 0.5], ["Br", "24e", 0.2701, 0, 0]]}}, "notes_on_the_results": {"notes": ["Through its 6 Br, Ba shares corners with 6 Mn. Through its 6 Br, Mn shares corners with 6 Ba. That count leaves out Cs.", "The spins lie 8.1 Å or more apart and hardly couple, so they would be paramagnetic at all but the lowest temperatures.", "Occupations of the d shells' natural orbitals, out of 1 for each spin, with U = 1.7 eV on Mn: Mn, majority 1.00 × 5 and minority 0.10 × 2, 0.02 × 3."]}, "run_times": {"relaxation_and_ground_state": ["The learned potential PET-OMat, first guess at the structure, which DFT may not use (10 atoms): 11 s on 4 vCPUs (AMD EPYC).", "r²SCAN+U+rVV10 single point, 5 runs (spin-polarised): from 10 s (10 atoms, 3×3×3 k-mesh) to 25 s (20 atoms, 16 k-points, light settings) on 4 vCPUs (Intel Xeon), summing to 83 s.", "r²SCAN+U+rVV10 relaxation (10 atoms, 3×3×3 k-mesh, spin-polarised, 5 steps): 28 s on 4 vCPUs (Intel Xeon).", "r²SCAN+U+rVV10 relaxation, 3 runs (spin-polarised, 2 steps): from 11 s (10 atoms, 5×5×5 k-mesh) to 20 s (20 atoms, 64 k-points) on 16 vCPUs (Intel Xeon), summing to 42 s.", "r²SCAN+U+rVV10 relaxation (20 atoms, 64 k-points, spin-polarised, 2 steps): 2.1 min on 32 vCPUs (Intel Xeon).", "r²SCAN+U+rVV10 single point (20 atoms, 64 k-points, spin-polarised): 74 s on 16 vCPUs (Intel Xeon).", "r²SCAN+U+rVV10 single point with band energies, 2 runs (20 atoms, 64 k-points, spin-polarised): 26 s (bands at 13 k-points) and 35 s (bands at 27 k-points) on 16 vCPUs (Intel Xeon).", "Together these used 2.0 vCPU-hours."]}}